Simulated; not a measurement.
{"material": "amorphous Ti₀.₈Zr₀.₂O₂ on GaN", "family": "amorphous insulators on GaN and silicon carbide", "design": {"channel": "GaN", "host": "Ti", "guest": "Zr", "share": 0.2, "nitrogen": 0}, "what": "one cell of amorphous Ti₀.₈Zr₀.₂O₂", "formula": "Ti28Zr7O70", "method": "Quenched from the melt with the learned potential PET-MAD, which also gave the vibrations, and relaxed with its cell in r²SCAN (our DFT code). The gap with vibrations is from one snapshot, so its difference from the gap at rest is noisy. A gap is at Γ. It passes over one filled level for every 20 anions, and up to as many empty ones that are spread over fewer than ten atoms. The number of empty levels that are passed over is 0 in r²SCAN, 0 in HSE06, and in dielectric-dependent PBE0 0 at rest and 2 in the snapshot. So those four gaps may not all end on the same level. With no empty level passed over in each, and the same filled ones, the gaps would be 3.43, 4.62, 5.10 and 4.77 eV. Our DFT code is version 0.2.0, and VASP is version 6.6.1, in our patched build r10. PET-MAD gives forces in two ways, as the gradient of its energy and by a quicker direct prediction, which needn't agree with it. This cell was quenched with the gradient, and the glasses in the method's own check against measurements with the direct forces. The optical permittivity is from r²SCAN in VASP.", "check_against_measurements": {"summary": "Barriers for holes were compared with 18 photoemission values from three groups, mostly of simple oxides on GaN. A change of insulator within one group's values was 0.63 eV off, against 1.03 eV for predicting no change, but among the metal oxides alone it was hardly better than predicting no change. Barriers for electrons failed the same check (1.6 eV off, no better than no change), and oxynitrides, the interface's own dipole and the other properties are unchecked.", "properties": {"barrier for holes": {"bar": "missed, with an error in a change of 0.63 eV, where 0.5 was allowed and predicting no change gives 1.03", "least_change_taken_as_resolved": "0.65 eV"}}, "failed": {"barrier for electrons": "an error in a change of 1.63 eV, against a bar of 0.50 and 1.60 for predicting no change"}}, "known_limit": "Against 12 measured cases on GaN and SiC, ten of this method's conduction edges were within about 0.8 eV, as often high as low. MgO's was about 3 eV too low, and that of an oxide of Al and Ti 1.5 eV too high. So a change in the barrier for electrons between insulators was no better than predicting none.", "caveats": ["By our own rule, a cell is partly crystallised if its cations' strongest Bragg peak is over half a perfect crystal's. Glassy ones have 0.15 to 0.4 of it, and some lie between.", "The hybrid's gaps of these glasses can miss those of real films by about 2 eV either way. Silica's is 9.9 eV against a measured 8.9 (Afanas'ev and Stesmans, 2000), and MgO's barriers on GaN are 2.3 eV for holes and 0.1 for electrons, against a measured 1.2 and 2.8 (Supardan and colleagues, 2019)."], "quench_ps": 14.7, "partly_crystallised": false, "density_g_cm3": 3.61, "optical_permittivity_zz": 4.543, "gap_ev": {"r2scan": 3.433, "hse06": 4.622, "dielectric_dependent_pbe0": 5.104, "dielectric_dependent_pbe0_with_vibrations": 4.892}, "cations": {"Ti": {"anions_around": 5.179, "median_bond_angstrom": 1.907}, "Zr": {"anions_around": 6.857, "median_bond_angstrom": 2.161}}, "largest_force_left_ev_angstrom": 0.025, "structure_from_learned_potential": {"lattice_angstrom": [[11.279, 0.0, 0.0], [0.0, 11.279, 0.0], [0.0, 0.0, 11.279]], "sites_fractional": [["Ti", 0.3422, 0.6375, 0.7603], ["O", 0.9894, 0.5924, 0.0842], ["Ti", 0.9691, 0.4193, 0.5659], ["Zr", 0.2419, 0.5656, 0.4425], ["Ti", 0.7708, 0.2723, 0.3692], ["O", 0.9875, 0.8301, 0.9669], ["O", 0.8424, 0.0193, 0.088], ["Ti", 0.4208, 0.7492, 0.3579], ["Zr", 0.0919, 0.825, 0.3533], ["O", 0.253, 0.5457, 0.6304], ["Ti", 0.9645, 0.8934, 0.814], ["O", 0.512, 0.2579, 0.7573], ["O", 0.6734, 0.949, 0.2255], ["O", 0.9303, 0.9596, 0.3329], ["O", 0.8066, 0.6285, 0.2887], ["O", 0.4511, 0.2067, 0.5533], ["O", 0.038, 0.4031, 0.7116], ["Ti", 0.6086, 0.265, 0.6149], ["O", 0.8688, 0.321, 0.4782], ["O", 0.8467, 0.7831, 0.4787], ["O", 0.4992, 0.3397, 0.216], ["Ti", 0.2615, 0.8925, 0.7773], ["O", 0.6757, 0.3993, 0.6599], ["Ti", 0.6215, 0.5908, 0.9433], ["Ti", 0.568, 0.2666, 0.9054], ["O", 0.1584, 0.3286, 0.1002], ["Zr", 0.8574, 0.9806, 0.5077], ["O", 0.4408, 0.207, 0.9881], ["O", 0.18, 0.5198, 0.2747], ["O", 0.3794, 0.0594, 0.8003], ["O", 0.4937, 0.125, 0.3413], ["O", 0.4394, 0.6945, 0.1656], ["O", 0.9881, 0.1029, 0.5427], ["O", 0.4164, 0.6151, 0.4355], ["Ti", 0.061, 0.7573, 0.0839], ["O", 0.5661, 0.4189, 0.9701], ["O", 0.9914, 0.7634, 0.2249], ["Ti", 0.64, 0.3763, 0.1302], ["Ti", 0.6283, 0.5579, 0.6438], ["O", 0.3095, 0.2259, 0.289], ["O", 0.3281, 0.4658, 0.0946], ["O", 0.951, 0.2315, 0.0202], ["Ti", 0.823, 0.0347, 0.2444], ["Ti", 0.8535, 0.5338, 0.1761], ["O", 0.0426, 0.8855, 0.5251], ["Ti", 0.4595, 0.2762, 0.3815], ["O", 0.9658, 0.7518, 0.7272], ["O", 0.4202, 0.9122, 0.2504], ["Ti", 0.13, 0.0329, 0.5301], ["O", 0.4768, 0.5705, 0.678], ["O", 0.1012, 0.9546, 0.7786], ["O", 0.213, 0.7381, 0.7744], ["O", 0.1065, 0.4182, 0.4768], ["Zr", 0.5676, 0.8313, 0.1298], ["Ti", 0.7413, 0.0483, 0.7562], ["O", 0.4087, 0.8015, 0.7285], ["O", 0.6673, 0.9448, 0.5214], ["O", 0.2613, 0.5138, 0.8514], ["O", 0.6832, 0.5956, 0.8045], ["O", 0.7443, 0.0992, 0.3869], ["Ti", 0.8255, 0.1427, 0.9893], ["O", 0.454, 0.8671, 0.4775], ["O", 0.5109, 0.9544, 0.0178], ["O", 0.9024, 0.5615, 0.5718], ["Ti", 0.2745, 0.9883, 0.2294], ["Ti", 0.9639, 0.7155, 0.574], ["O", 0.2851, 0.9057, 0.9375], ["O", 0.7482, 0.396, 0.2538], ["O", 0.2657, 0.2821, 0.7338], ["O", 0.1901, 0.9895, 0.3757], ["O", 0.3331, 0.3883, 0.4281], ["Ti", 0.1978, 0.4291, 0.733], ["O", 0.2917, 0.0908, 0.1002], ["Ti", 0.3843, 0.0313, 0.9629], ["Ti", 0.7151, 0.682, 0.4198], ["O", 0.8704, 0.0361, 0.8695], ["Ti", 0.0091, 0.2681, 0.1736], ["O", 0.2564, 0.741, 0.3506], ["Ti", 0.1948, 0.2878, 0.4063], ["O", 0.2603, 0.0044, 0.6322], ["O", 0.7036, 0.1761, 0.8663], ["O", 0.0888, 0.6724, 0.4719], ["Ti", 0.3404, 0.1588, 0.6679], ["O", 0.618, 0.3022, 0.44], ["O", 0.8655, 0.1995, 0.2401], ["Zr", 0.3379, 0.2816, 0.1242], ["O", 0.8509, 0.9432, 0.6823], ["O", 0.979, 0.4203, 0.2074], ["O", 0.5979, 0.7637, 0.3292], ["O", 0.198, 0.654, 0.0641], ["O", 0.0877, 0.2185, 0.3053], ["O", 0.6178, 0.953, 0.7667], ["O", 0.6541, 0.7304, 0.0202], ["Ti", 0.3552, 0.6154, 0.0511], ["O", 0.1741, 0.8808, 0.1736], ["O", 0.7314, 0.516, 0.0675], ["Ti", 0.1331, 0.4974, 0.1316], ["O", 0.2154, 0.1871, 0.5262], ["O", 0.6638, 0.5468, 0.4727], ["O", 0.4498, 0.635, 0.9178], ["Zr", 0.5536, 0.8499, 0.6357], ["O", 0.7214, 0.1513, 0.6289], ["O", 0.6856, 0.2412, 0.0679], ["Zr", 0.5735, 0.9769, 0.3748], ["O", 0.6596, 0.72, 0.5983]]}, "structure_after_r2scan": {"lattice_angstrom": [[11.032, 0.112, -0.199], [0.112, 11.307, 0.059], [-0.199, 0.059, 11.431]], "sites_fractional": [["Ti", 0.34, 0.6558, 0.7627], ["O", 0.9847, 0.5933, 0.0929], ["Ti", 0.9636, 0.4316, 0.561], ["Zr", 0.2438, 0.567, 0.4415], ["Ti", 0.7687, 0.2716, 0.3689], ["O", 0.981, 0.8219, 0.9652], ["O", 0.8317, 0.0109, 0.0921], ["Ti", 0.4238, 0.736, 0.3471], ["Zr", 0.0864, 0.8301, 0.3541], ["O", 0.2611, 0.5614, 0.6317], ["Ti", 0.9669, 0.884, 0.8129], ["O", 0.5036, 0.2472, 0.7524], ["O", 0.6735, 0.9434, 0.2368], ["O", 0.9377, 0.9706, 0.3361], ["O", 0.8197, 0.616, 0.3014], ["O", 0.4506, 0.2055, 0.5525], ["O", 0.033, 0.4253, 0.707], ["Ti", 0.6076, 0.2625, 0.6145], ["O", 0.8673, 0.3243, 0.4798], ["O", 0.8549, 0.7967, 0.4649], ["O", 0.503, 0.3315, 0.2102], ["Ti", 0.2668, 0.9117, 0.7892], ["O", 0.6631, 0.3996, 0.6643], ["Ti", 0.6248, 0.59, 0.942], ["Ti", 0.5653, 0.2647, 0.9018], ["O", 0.154, 0.3296, 0.0962], ["Zr", 0.8562, 0.986, 0.5095], ["O", 0.4389, 0.2111, 0.9845], ["O", 0.1814, 0.5067, 0.2783], ["O", 0.372, 0.0621, 0.8134], ["O", 0.4742, 0.1163, 0.3481], ["O", 0.441, 0.6902, 0.1559], ["O", 0.9871, 0.1076, 0.5423], ["O", 0.4217, 0.6014, 0.4224], ["Ti", 0.0547, 0.7579, 0.0899], ["O", 0.5642, 0.4177, 0.962], ["O", 0.981, 0.7703, 0.2255], ["Ti", 0.6376, 0.3718, 0.1247], ["Ti", 0.6412, 0.5662, 0.6432], ["O", 0.3053, 0.2509, 0.2861], ["O", 0.3263, 0.4681, 0.09], ["O", 0.9512, 0.2129, 0.0198], ["Ti", 0.8195, 0.0367, 0.2468], ["Ti", 0.8534, 0.5301, 0.1804], ["O", 0.05, 0.8915, 0.5276], ["Ti", 0.452, 0.2713, 0.3877], ["O", 0.9797, 0.7463, 0.7244], ["O", 0.4233, 0.902, 0.2471], ["Ti", 0.1336, 0.0411, 0.5245], ["O", 0.4959, 0.6317, 0.6669], ["O", 0.1017, 0.9569, 0.7888], ["O", 0.2213, 0.7455, 0.811], ["O", 0.1028, 0.4271, 0.4788], ["Zr", 0.5756, 0.8261, 0.1326], ["Ti", 0.7338, 0.034, 0.7539], ["O", 0.3901, 0.8198, 0.7148], ["O", 0.6601, 0.9395, 0.5266], ["O", 0.2621, 0.5158, 0.8488], ["O", 0.6947, 0.5884, 0.8105], ["O", 0.7404, 0.0979, 0.3884], ["Ti", 0.8206, 0.1279, 0.9866], ["O", 0.455, 0.8476, 0.4706], ["O", 0.5274, 0.9607, 0.0262], ["O", 0.8929, 0.5752, 0.5521], ["Ti", 0.275, 0.9826, 0.2307], ["Ti", 0.9668, 0.7252, 0.5701], ["O", 0.2955, 0.9092, 0.951], ["O", 0.743, 0.3931, 0.2544], ["O", 0.2607, 0.2899, 0.7265], ["O", 0.1983, 0.9859, 0.3757], ["O", 0.3332, 0.3879, 0.4412], ["Ti", 0.1988, 0.4426, 0.7275], ["O", 0.3004, 0.0933, 0.111], ["Ti", 0.3912, 0.0342, 0.9753], ["Ti", 0.7278, 0.6734, 0.4239], ["O", 0.8626, 0.0176, 0.8717], ["Ti", 0.0076, 0.2605, 0.1683], ["O", 0.2545, 0.7346, 0.3445], ["Ti", 0.1879, 0.2984, 0.4017], ["O", 0.2566, 0.0203, 0.6401], ["O", 0.6945, 0.1611, 0.8633], ["O", 0.0899, 0.6782, 0.4714], ["Ti", 0.3444, 0.1673, 0.6744], ["O", 0.6159, 0.2987, 0.4411], ["O", 0.8611, 0.1989, 0.2413], ["Zr", 0.3388, 0.284, 0.1213], ["O", 0.8537, 0.9388, 0.6798], ["O", 0.9759, 0.4126, 0.2036], ["O", 0.6058, 0.7509, 0.3273], ["O", 0.1926, 0.6529, 0.0701], ["O", 0.0896, 0.2112, 0.2996], ["O", 0.613, 0.9339, 0.7586], ["O", 0.6585, 0.7283, 0.0209], ["Ti", 0.3511, 0.616, 0.0416], ["O", 0.1676, 0.8821, 0.1732], ["O", 0.727, 0.5135, 0.0715], ["Ti", 0.1321, 0.4952, 0.1335], ["O", 0.2158, 0.1936, 0.5156], ["O", 0.6579, 0.546, 0.4777], ["O", 0.4505, 0.6382, 0.9115], ["Zr", 0.553, 0.825, 0.6302], ["O", 0.7219, 0.1451, 0.6305], ["O", 0.6876, 0.239, 0.0592], ["Zr", 0.5672, 0.9699, 0.3775], ["O", 0.6972, 0.7172, 0.6002]]}, "run_times": ["r²SCAN and HSE06 on the channel's crystal in our DFT code (4 atoms): 11 s on 16 vCPUs (Intel Xeon).", "melt and quench of the insulator on the channel with PET-MAD, 10 runs (282 atoms): 543 to 1,715 s each on 16 vCPUs (AMD EPYC, Intel Xeon).", "r²SCAN relaxation of the stack in our DFT code, 10 runs (372 atoms): 385 to 1,401 s each on 16 vCPUs (Intel Xeon).", "melt, quench and vibrations of the glass with PET-MAD, on its energy's gradient, 6 runs (105 atoms): 2,030 to 4,147 s each on 4 vCPUs (AMD EPYC, Intel Xeon).", "r²SCAN relaxation of the glass in our DFT code, 6 runs (105 atoms): 152 to 513 s each on 16 vCPUs (AMD EPYC, Intel Xeon).", "levels of the glass in our DFT code, once with HSE06 and twice with dielectric-dependent PBE0, 6 runs (105 atoms): 256 to 334 s each on 16 vCPUs (AMD EPYC)."]}